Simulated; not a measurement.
{"formula": "BaSn(PO4)2", "space_group": "P-3", "property": "electric field gradients and quadrupole couplings", "method": {"name": "r²SCAN", "program": "dft", "known_error": "In our tests on 74 crystals, 83 quadrupole couplings of various elements lay typically 10% from the measured ones, and within 25% four times in five, though small ones can be far off."}, "notes": ["The gradients are for atoms at rest. Vzz is the tensor's principal value of largest size. A coupling is the size of eQVzz/h, for the isotope's tabulated quadrupole moment Q (Stone, IAEA, INDC(NDS)-0833, 2021). A site's number counts its element's sites in the structure's order.", "Spin–orbit coupling is left out, which can move the gradients at and beside Sn. In our tests it moved some heavy elements' by next to nothing, and Bi's in Bi₂Se₃ by over half.", "The remaining notes are on the crystal's structure and ground state.", "The gap in r²SCAN is typically 20 to 30% too narrow, by our tests."], "values": {"sites": {"Ba": {"Vzz_1e21_V_per_m2": 8.65, "asymmetry": 0.0, "isotope": "137Ba", "quadrupole_coupling_size_MHz": 49.4, "highest_NQR_line_MHz": 24.7}, "Sn": {"Vzz_1e21_V_per_m2": -3.32, "asymmetry": 0.0}, "P": {"Vzz_1e21_V_per_m2": -2.75, "asymmetry": 0.0}, "O1": {"Vzz_1e21_V_per_m2": 7.53, "asymmetry": 0.0, "Vzz_axis": "along c (towards a neighbouring P)", "isotope": "17O", "quadrupole_coupling_size_MHz": 4.66, "highest_NQR_line_MHz": 1.4}, "O2": {"Vzz_1e21_V_per_m2": 10.8, "asymmetry": 0.3, "Vzz_axis": "at 15° to its shortest bond (to P)", "isotope": "17O", "quadrupole_coupling_size_MHz": 6.69, "highest_NQR_line_MHz": 1.97}}}, "structure": {"cell": {"a": 4.916, "c": 7.842}, "sites": [["Ba", "1a", 0, 0, 0], ["Sn", "1b", 0, 0, 0.5], ["P", "2d", "1/3", "2/3", 0.2745], ["O", "2d", "1/3", "2/3", 0.0816], ["O", "6g", 0.0606, 0.3497, 0.3386]], "relaxed_in": "r²SCAN", "starting_structure": "a calculated one from the Alexandria database"}, "ground_state": {"method": "r²SCAN", "program": "dft", "energy_above_hull_meV_per_atom": 0, "magnetic_order": "none"}, "notes_on_the_results": {"notes": ["By Löwdin's projections, O1's p orbital along the axis of Vzz holds 1.56 electrons, and the two across it 1.75 each on average; O2's p orbital along the axis of Vzz holds 1.52 electrons, and the two across it 1.80 each on average. These counts move charge from anions to cations, so they compare only between sites with like neighbours, and to about 0.03 electron. In our tests such counts followed large changes of a gradient, but not always those of about 10%."]}, "run_times": {"this_property": ["r²SCAN single point with electric field gradients (12 atoms, 288 k-points): 10 s on 4 vCPUs (AMD EPYC).", "r²SCAN single point (12 atoms, 288 k-points): 11 s on 4 vCPUs (AMD EPYC).", "Together these used 84 vCPU-seconds."]}}